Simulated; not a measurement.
{"material": "Pd(111) on YAlO₃(100) (orthorhombic perovskite structure)", "family": "metal films on oxides and halides", "design": {"metal": "Pd(111)", "substrate": "YAlO3(100)"}, "interface": "Pd(111) on YAlO₃(100) (orthorhombic perovskite structure)", "metal_structure": "fcc", "model": "A clean film on a clean face, at 0 K. It is strained to a common cell with at least six of its atoms to a layer, and never to a smaller one or a multiple of that, even where the two lattices match, so it usually meets the face at many different sites. The work of adhesion is the work to part them, or twice the metal's surface energy if that is less. The contact angle follows from it by the Young–Dupré equation.", "method": "r²SCAN+rVV10 with PAW at 450 eV, in the DFT code. The learned potential PET-MAD searched for the face's reconstruction and the film's placing, and DFT relaxed the lowest that it found, with the ceramic's lower half held and the film's outer layers rigid. There is no dipole correction. Each material's crystal and surface energy, and an insulator's band edges, were calculated once beforehand, and aren't among this design's timed runs.", "check_against_measurements": {"summary": "The work of adhesion was compared with published wetting, mostly read at second hand (Harding 1970, Ogino 1973, Li 1992, Gladkikh 2015, and others). Nearly all is of liquid drops, whose works were divided by 0.78, the median ratio of the liquids' measured tensions to the calculated surface energies. On 46 pairs, changes were 0.73 J/m² off, against 0.84 for predicting none, but changes of substrate alone were no better than predicting none, and Fe, Co and Ni on silica came out about 1 J/m² too low. So the least change is supported only for a change of metal. A single contact angle, fitted to all pairs, does better, at 0.60. Pairs that reacted in the laboratory were left out, though some are allowed here, such as Ti on MgO. The angle was not scored, and the height and the barrier are unchecked. Three pairs that were found later, on Y₂O₃ and BaTiO₃, were missed by 0.4 to 0.6 J/m², and leave those figures nearly as they are. Only 16 of the listed crystals were compared, so the rest are unchecked, as are films of Sb, Bi and compounds.", "properties": {"work of adhesion": {"bar": "missed, with an error in a change of 0.73 J/m² where at most 0.45 was allowed, and 73% of signs right where 80% were needed", "least_change_taken_as_resolved": "0.8 J/m²"}}, "failed": {"a work of adhesion's change between two substrates": "an error in a change of 0.68 J/m², against a bar of 0.45 and 0.60 for predicting no change"}}, "known_limit": "The work to part is the strained film's, while the metal's surface energy is the unstrained one. The contact angle, the cap on the work of adhesion and any interface energy therefore mix the two, and may be biased where the strain changes the film's area by over 5%, as it does in this cell. The size of that bias wasn't calculated.", "work_of_adhesion_J_per_m2": 1.43, "work_to_part_J_per_m2": 1.43, "work_to_part_before_sides_relax_J_per_m2": 1.61, "work_to_part_by_PET_MAD_J_per_m2": 1.07, "given_back_as_sides_relax_J_per_m2": {"film": 0.04, "ceramic": 0.14}, "contact_angle_degrees": 104, "metal_surface_energy_J_per_m2": 1.89, "ceramic_surface_energy_mean_of_both_faces_J_per_m2": 1.93, "first_layer_above_highest_ceramic_atom_angstrom": 1.95, "first_layer_to_nearest_ceramic_atom": {"Pd–O": {"least_angstrom": 2.09, "mean_angstrom": 2.62, "film_atoms": 11, "film_atoms_near_the_least": 4, "near_means_within_angstrom": 0.35}, "Pd–Y": {"least_angstrom": 2.71, "mean_angstrom": 3.32, "film_atoms": 11, "film_atoms_near_the_least": 3, "near_means_within_angstrom": 0.35}, "Pd–Al": {"least_angstrom": 3.05, "mean_angstrom": 3.49, "film_atoms": 11, "film_atoms_near_the_least": 4, "near_means_within_angstrom": 0.35}}, "in_the_top_angstrom_of_a_cell_of_the_bare_face": "4 O, 1 Y and 2 Al", "area_angstrom2": 76.1, "film_principal_strains": [0.0586, -0.0034], "angle_as_laid_between_film_shortest_in_plane_bond_and_face_shortest_repeat_degrees": 13.4, "k_mesh": [4, 3, 1], "electron_barrier_with_HSE06_edges_eV": 3.87, "ceramic_HSE06_gap_on_its_mesh_eV": 7.38, "barrier_range_over_the_middle_atoms_eV": 0.21, "barrier_definition": "The bulk's HSE06 conduction edge, lined up on the electrostatic potential at the slab's middle atoms, less the slab's r²SCAN+rVV10 Fermi level. The range is the span of those atoms' line-ups. That span is between single sites of a thin, relaxed slab, and isn't the mean's error. In 173 test designs the innermost atoms alone moved the mean by at most about 0.25 eV.", "bulk_HSE06_and_r2SCAN_edges_seconds_on_16_CPUs": 37, "crystals": ["YAlO₃ is indexed in Pnma, with a = 5.310 Å, b = 7.362 Å, c = 5.168 Å, as DFT relaxed it. It started from the Materials Project's entry mp-3792, which PET-MAD relaxed first."], "structure_relaxed_by_PET_MAD": {"cell_angstrom": [[-7.362, 0.0, 0.0], [0.0, -10.337, 0.0], [0.0, 0.0, 29.503]], "elements": ["O", "O", "O", "O", "Y", "Y", "O", "O", "Al", "Al", "Al", "Al", "O", "O", "Y", "Y", "O", "O", "O", "O", "O", "O", "O", "O", "Y", "Y", "O", "O", "Al", "Al", "Al", "Al", "O", "O", "Y", "Y", "O", "O", "O", "O", "O", "O", "O", "O", "Y", "Y", "O", "O", "Al", "Al", "Al", "Al", "O", "O", "Y", "Y", "O", "O", "O", "O", "O", "O", "O", "O", "Y", "Y", "O", "O", "Al", "Al", "Al", "Al", "O", "O", "Y", "Y", "O", "O", "O", "O", "Pd", "Pd", "Pd", "Pd", "Pd", "Pd", "Pd", "Pd", "Pd", "Pd", "Pd", "Pd", "Pd", "Pd", "Pd", "Pd", "Pd", "Pd", "Pd", "Pd", "Pd", "Pd", "Pd", "Pd", "Pd", "Pd", "Pd", "Pd", "Pd", "Pd", "Pd", "Pd", "Pd", "Pd", "Pd", "Pd", "Pd", "Pd", "Pd", "Pd", "Pd", "Pd", "Pd", "Pd"], "positions_angstrom": [[-7.246, -3.524, 5.5], [-7.246, -8.692, 5.5], [-3.8, -3.524, 5.5], [-3.8, -8.693, 5.5], [-1.842, -2.726, 6.146], [-1.842, -7.895, 6.146], [-5.522, -0.428, 6.19], [-5.522, -5.597, 6.19], [-7.26, -5.041, 6.499], [-7.26, -10.21, 6.499], [-3.785, -5.041, 6.499], [-3.785, -10.21, 6.499], [-1.841, -4.952, 6.425], [-1.841, -10.12, 6.425], [-5.522, -2.613, 6.552], [-5.522, -7.782, 6.552], [-3.39, -1.499, 7.439], [-3.39, -6.668, 7.439], [-0.292, -1.499, 7.439], [-0.292, -6.668, 7.439], [-4.002, -4.132, 8.054], [-4.002, -9.301, 8.054], [-7.042, -4.132, 8.054], [-7.042, -9.301, 8.054], [-1.841, -0.115, 8.748], [-1.841, -5.284, 8.748], [-5.522, -2.137, 8.93], [-5.522, -7.305, 8.93], [-7.33, -2.571, 9.038], [-7.33, -7.74, 9.038], [-3.714, -2.571, 9.038], [-3.714, -7.74, 9.038], [-1.841, -2.997, 9.087], [-1.841, -8.166, 9.087], [-5.522, -5.116, 9.427], [-5.522, -10.284, 9.427], [-0.323, -1.067, 10.169], [-0.323, -6.236, 10.169], [-3.358, -1.067, 10.169], [-3.358, -6.236, 10.169], [-7.052, -3.642, 10.678], [-7.048, -8.812, 10.684], [-3.997, -3.641, 10.68], [-3.998, -8.814, 10.684], [-1.843, -2.534, 11.377], [-1.837, -7.705, 11.388], [-5.524, -0.432, 11.676], [-5.521, -5.591, 11.672], [-0.013, -5.171, 11.777], [-0.017, -10.34, 11.785], [-3.666, -5.173, 11.773], [-3.666, -10.345, 11.78], [-1.841, -4.734, 11.892], [-1.842, -9.902, 11.9], [-5.533, -2.681, 12.074], [-5.52, -7.845, 12.078], [-3.358, -1.57, 12.786], [-3.365, -6.734, 12.776], [-0.34, -1.559, 12.796], [-0.312, -6.728, 12.786], [-3.988, -4.126, 13.418], [-3.983, -9.3, 13.432], [-7.064, -4.118, 13.416], [-7.044, -9.292, 13.43], [-1.858, -0.018, 14.216], [-1.822, -5.202, 14.19], [-5.547, -2.289, 14.349], [-5.503, -7.449, 14.367], [-0.096, -2.513, 14.35], [-0.056, -7.673, 14.349], [-3.614, -2.529, 14.331], [-3.586, -7.688, 14.332], [-1.852, -3.043, 14.636], [-1.82, -8.182, 14.55], [-5.499, -5.215, 14.849], [-5.535, -0.068, 14.854], [-0.23, -0.998, 15.381], [-0.164, -6.13, 15.339], [-3.528, -1.028, 15.344], [-3.445, -6.18, 15.341], [-1.94, -3.427, 17.3], [-6.619, -2.536, 17.318], [-3.897, -1.496, 17.364], [-2.729, -6.247, 17.334], [0.038, -5.342, 17.316], [-4.609, -4.29, 17.358], [-3.281, -9.032, 17.32], [-0.61, -8.147, 17.338], [-5.327, -7.204, 17.413], [-1.165, -10.911, 17.348], [-5.914, -9.924, 17.493], [-3.551, -3.083, 19.568], [-0.88, -2.192, 19.567], [-5.556, -1.265, 19.578], [-4.261, -5.907, 19.596], [-1.598, -4.998, 19.529], [-6.292, -4.081, 19.519], [-4.856, -8.736, 19.625], [-2.233, -7.778, 19.555], [-6.932, -6.884, 19.586], [-2.844, -10.616, 19.551], [-0.224, -9.676, 19.607], [-5.19, -2.81, 21.756], [-2.513, -1.87, 21.756], [0.164, -0.931, 21.756], [-5.859, -5.629, 21.756], [-3.182, -4.69, 21.756], [-0.505, -3.75, 21.756], [-6.529, -8.448, 21.756], [-3.852, -7.509, 21.756], [-1.174, -6.569, 21.756], [-4.521, -10.328, 21.756], [-1.844, -9.388, 21.756], [-2.067, -3.436, 24.003], [-6.752, -2.497, 24.003], [-4.075, -1.557, 24.003], [-2.736, -6.256, 24.003], [-0.059, -5.316, 24.003], [-4.744, -4.376, 24.003], [-3.405, -9.075, 24.003], [-0.728, -8.135, 24.003], [-5.413, -7.195, 24.003], [-1.398, -10.954, 24.003], [-6.082, -10.015, 24.003]]}, "structure_relaxed_by_DFT": {"cell_angstrom": [[-7.362, 0.0, 0.0], [0.0, -10.337, 0.0], [0.0, 0.0, 29.503]], "elements": ["O", "O", "O", "O", "Y", "Y", "O", "O", "Al", "Al", "Al", "Al", "O", "O", "Y", "Y", "O", "O", "O", "O", "O", "O", "O", "O", "Y", "Y", "O", "O", "Al", "Al", "Al", "Al", "O", "O", "Y", "Y", "O", "O", "O", "O", "O", "O", "O", "O", "Y", "Y", "O", "O", "Al", "Al", "Al", "Al", "O", "O", "Y", "Y", "O", "O", "O", "O", "O", "O", "O", "O", "Y", "Y", "O", "O", "Al", "Al", "Al", "Al", "O", "O", "Y", "Y", "O", "O", "O", "O", "Pd", "Pd", "Pd", "Pd", "Pd", "Pd", "Pd", "Pd", "Pd", "Pd", "Pd", "Pd", "Pd", "Pd", "Pd", "Pd", "Pd", "Pd", "Pd", "Pd", "Pd", "Pd", "Pd", "Pd", "Pd", "Pd", "Pd", "Pd", "Pd", "Pd", "Pd", "Pd", "Pd", "Pd", "Pd", "Pd", "Pd", "Pd", "Pd", "Pd", "Pd", "Pd", "Pd", "Pd"], "positions_angstrom": [[-7.246, -3.524, 5.5], [-7.246, -8.692, 5.5], [-3.8, -3.524, 5.5], [-3.8, -8.693, 5.5], [-1.842, -2.726, 6.146], [-1.842, -7.895, 6.146], [-5.522, -0.428, 6.19], [-5.522, -5.597, 6.19], [-7.26, -5.041, 6.499], [-7.26, -10.21, 6.499], [-3.785, -5.041, 6.499], [-3.785, -10.21, 6.499], [-1.841, -4.952, 6.425], [-1.841, -10.12, 6.425], [-5.522, -2.613, 6.552], [-5.522, -7.782, 6.552], [-3.39, -1.499, 7.439], [-3.39, -6.668, 7.439], [-0.292, -1.499, 7.439], [-0.292, -6.668, 7.439], [-4.002, -4.132, 8.054], [-4.002, -9.301, 8.054], [-7.042, -4.132, 8.054], [-7.042, -9.301, 8.054], [-1.841, -0.115, 8.748], [-1.841, -5.284, 8.748], [-5.522, -2.137, 8.93], [-5.522, -7.305, 8.93], [-7.33, -2.571, 9.038], [-7.33, -7.74, 9.038], [-3.714, -2.571, 9.038], [-3.714, -7.74, 9.038], [-1.841, -2.997, 9.087], [-1.841, -8.166, 9.087], [-5.522, -5.116, 9.427], [-5.522, -10.284, 9.427], [-0.323, -1.067, 10.169], [-0.323, -6.236, 10.169], [-3.358, -1.067, 10.169], [-3.358, -6.236, 10.169], [-7.052, -3.643, 10.669], [-7.047, -8.812, 10.676], [-3.995, -3.643, 10.67], [-3.996, -8.814, 10.674], [-1.841, -2.536, 11.373], [-1.837, -7.705, 11.386], [-5.523, -0.427, 11.673], [-5.52, -5.59, 11.668], [-0.012, -5.17, 11.77], [-0.017, -10.336, 11.778], [-3.666, -5.172, 11.766], [-3.665, -10.342, 11.773], [-1.84, -4.735, 11.877], [-1.84, -9.899, 11.884], [-5.531, -2.678, 12.059], [-5.517, -7.845, 12.07], [-3.355, -1.566, 12.766], [-3.366, -6.731, 12.765], [-0.341, -1.553, 12.781], [-0.307, -6.726, 12.771], [-3.989, -4.127, 13.395], [-3.983, -9.303, 13.412], [-7.059, -4.121, 13.396], [-7.042, -9.295, 13.412], [-1.848, -0.022, 14.202], [-1.823, -5.206, 14.177], [-5.542, -2.291, 14.318], [-5.505, -7.458, 14.352], [-0.092, -2.517, 14.319], [-0.057, -7.674, 14.327], [-3.611, -2.53, 14.299], [-3.587, -7.692, 14.318], [-1.851, -3.043, 14.591], [-1.82, -8.182, 14.521], [-5.49, -5.223, 14.816], [-5.529, -0.074, 14.817], [-0.209, -1.014, 15.358], [-0.159, -6.135, 15.311], [-3.525, -1.032, 15.304], [-3.456, -6.178, 15.31], [-1.922, -3.4, 17.265], [-6.605, -2.513, 17.277], [-3.906, -1.479, 17.314], [-2.697, -6.221, 17.29], [0.08, -5.301, 17.27], [-4.588, -4.264, 17.334], [-3.28, -9.01, 17.283], [-0.598, -8.127, 17.293], [-5.3, -7.172, 17.367], [-1.176, -10.881, 17.294], [-5.915, -9.894, 17.448], [-3.548, -3.072, 19.522], [-0.883, -2.18, 19.512], [-5.562, -1.258, 19.518], [-4.257, -5.904, 19.54], [-1.586, -4.995, 19.48], [-6.295, -4.078, 19.474], [-4.852, -8.728, 19.568], [-2.227, -7.767, 19.506], [-6.926, -6.881, 19.529], [-2.847, -10.615, 19.492], [-0.236, -9.672, 19.548], [-5.202, -2.825, 21.688], [-2.524, -1.885, 21.688], [0.153, -0.945, 21.688], [-5.871, -5.644, 21.688], [-3.194, -4.704, 21.688], [-0.517, -3.764, 21.688], [-6.54, -8.463, 21.688], [-3.863, -7.523, 21.688], [-1.186, -6.584, 21.688], [-4.532, -10.342, 21.688], [-1.855, -9.403, 21.688], [-2.078, -3.451, 23.935], [-6.763, -2.511, 23.935], [-4.086, -1.572, 23.935], [-2.748, -6.27, 23.935], [-0.07, -5.331, 23.935], [-4.755, -4.391, 23.935], [-3.417, -9.09, 23.935], [-0.74, -8.15, 23.935], [-5.425, -7.21, 23.935], [-1.409, -10.969, 23.935], [-6.094, -10.029, 23.935]]}, "run_times": ["search of a film's placings with PET-MAD (124 atoms): 94 s on 16 vCPUs (Intel Xeon).", "r²SCAN+rVV10 relaxation of a slab, 5 runs (44 to 124 atoms): 47 to 270 s each on 16 vCPUs (AMD EPYC, Intel Xeon).", "r²SCAN+rVV10 levels of a slab (124 atoms): 202 s on 16 vCPUs (Intel Xeon)."]}